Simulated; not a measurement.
{"formula": "Rb2Ag2NpTe4", "space_group": "C2/m", "property": "band gap", "method": {"name": "HSE06, without phonons or spin–orbit coupling", "program": "dft", "known_error": "We have no test on such magnets, and in our tests on four magnetic dioxides of actinides HSE06 missed the measured gap by 0.3 eV on average."}, "notes": ["Whether the gap is direct is judged in the zone of the magnetic cell, which is twice as large as the crystal's primitive cell and folds its bands.", "Spin–orbit coupling, which is left out, splits a partly filled f shell, and may change this gap markedly.", "The remaining notes are on the crystal's structure and ground state.", "A partly filled 5f shell has several states in r²SCAN, and a calculation can end in one that is up to 0.1 eV per atom above the lowest, with another gap and another ranking of the magnetic orders.", "The ground state's moments on neptunium are the spins alone, without the orbital moments that spin–orbit coupling brings. The real moments on neptunium, and their order, may be quite different, or they may vanish.", "r²SCAN+rVV10 can choose the wrong magnetic order, or give one to a crystal that really has none."], "caution": "The crystal's structure or ground state is in some doubt; see the notes after the results.", "structure": {"cell": {"a": 16.308, "b": 4.492, "c": 8.615, "beta": 109.71}, "sites": [["Rb", "4i", 0.1335, 0, 0.571], ["Ag", "4i", 0.3156, 0, 0.0138], ["Np", "2a", 0, 0, 0], ["Te", "4i", 0.1951, 0, 0.1942], ["Te", "4i", 0.4866, 0, 0.2382]], "relaxed_in": "r²SCAN+rVV10", "starting_structure": "a calculated one from the Alexandria database"}, "values": {"band_gap_eV": 0.67, "gap_type": "indirect", "least_direct_gap_eV": 0.87, "band_gap_with_spin_orbit_eV": null}, "ground_state": {"method": "r²SCAN+rVV10", "program": "dft", "energy_above_hull_meV_per_atom": 0, "band_gap_eV": 0.37, "band_gap_with_spin_orbit_eV": 0.33, "magnetic_order": "antiferromagnetic"}, "notes_on_the_results": {"notes": ["HSE06 with spin–orbit coupling isn't set up here for magnets. The change that the coupling makes in r²SCAN+rVV10 would leave a gap of 0.63 eV, but what it does to this partly filled shell there needn't hold in HSE06.", "The remaining notes are on the crystal's structure and ground state.", "The ground state's band edges weren't searched for again with spin–orbit coupling, so its gap with that may be too wide."]}, "run_times": {"this_property": ["HSE06 single point with band energies, 2 runs (18 atoms, 18 k-points, bands at 7 k-points, spin-polarised): 14 min to 1.8 h each on 32 vCPUs.", "PBEsol+U single point, with its SCF unconverged (18 atoms, 8 k-points, spin-polarised): 15 min on 4 vCPUs (Intel Xeon).", "PBEsol+U single point, 2 runs (18 atoms, 8 k-points, spin-polarised): 29 s to 16 min each on 4 vCPUs (Intel Xeon).", "PBEsol+U search for the lowest filling of the orbitals (18 atoms, 8 k-points, spin-polarised, light settings): 5.9 min on 4 vCPUs (Intel Xeon).", "Together these used 66 vCPU-hours."]}}